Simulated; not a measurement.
{"formula": "Cu2HgSiSe3S", "space_group": "Cm", "property": "orbital make-up of the electronic states", "method": {"name": "r²SCAN, with Löwdin's projections of the states", "program": "our DFT code", "known_error": "In our tests on 61 crystals, our DFT code and VASP agreed within 0.05 eV on a centre and 1 point on a share nine times in ten, but another choice of orbitals often changes a share by 10 to 60% of itself, and typically moves a centre by 0.1 eV, or by 0.3 for an early metal's d and 0.7 for a metal's p."}, "notes": ["Our DFT code projects the states on free atoms' orbitals, made orthogonal by Löwdin's method, and our own script averages over energy, so counts and shares are approximate.", "A shell's centre is the mean energy of the middle 80% of its filled states, over all its element's atoms, and its marks are the means around their 10% and 90% points. Its count includes its share of the bonds, so a formally empty shell has one too.", "Energies are from the valence-band top, and states are counted down to −12 eV, or −17 for Hg 5d, Si 3p, Se 4p and S 3p. A shell may have gaps between its marks, so its centre is a mean and needn't be a level. Weight in a distant band can pull a mark far out, and the centre too.", "The shares of the highest filled and the lowest empty state are means over any states that are degenerate with them. Those within 0.3 eV can differ, since a flatter band nearby can outweigh that state.", "These states are calculated without spin–orbit coupling, which would split Hg 5d and Se 4p, and could mix or swap the make-up of the band edges.", "The remaining notes are on the crystal's structure and ground state.", "The ground state's two gaps alone don't show whether spin–orbit coupling has inverted the bands.", "r²SCAN puts Cu's and Ag's filled d levels too high, so such a compound's gap is typically 0.6 to 1.1 eV too narrow, and can close."], "caution": "Some of these results are doubtful; see the notes after them.", "structure": {"cell": {"a": 8.024, "b": 8.051, "c": 6.667, "beta": 126.48}, "sites": [["Cu", "4b", 0, 0.2352, 0], ["Hg", "2a", 0.4994, 0, 0.4876], ["Si", "2a", 1.0001, 0, 0.4773], ["Se", "2a", 0.6431, 0, 0.2123], ["Se", "4b", 0.1288, 0.2204, 0.7509], ["S", "2a", 0.0904, 0, 0.2307]], "relaxed_in": "r²SCAN", "starting_structure": "a calculated one from the Open Quantum Materials Database"}, "values": {"filled_shells": {"Cu 3d": {"electrons_per_atom": 9.8, "centre_eV": -1.77, "lower_mark_eV": -3.6, "upper_mark_eV": -0.7}, "Hg 5d": {"electrons_per_atom": 10.0, "centre_eV": -7.27, "lower_mark_eV": -7.6, "upper_mark_eV": -5.9}, "Si 3p": {"electrons_per_atom": 2.2, "centre_eV": null, "lower_mark_eV": null, "upper_mark_eV": -2.4}, "Se 4p": {"electrons_per_atom": 4.7, "centre_eV": -3.71, "lower_mark_eV": -6.7, "upper_mark_eV": -0.8}, "S 3p": {"electrons_per_atom": 4.8, "centre_eV": -4.3, "lower_mark_eV": -7.1, "upper_mark_eV": -1.1}}, "shares_within_0.3_eV_of_the_valence_band_top_percent": {"Cu 3d": 47, "Se 4p": 38, "S 3p": 9, "Hg 5d": 1, "Si 3p": 1, "the rest": 4}, "shares_within_0.3_eV_of_the_conduction_band_bottom_percent": {"Se 4p": 25, "Cu 3d": 8, "S 3p": 4, "the rest": 62}, "shares_of_the_highest_filled_state_percent": {"Cu 3d": 42, "Se 4p": 42, "S 3p": 10, "Hg 5d": 1, "the rest": 5}, "shares_of_the_lowest_empty_state_percent": {"Se 4p": 21, "Cu 3d": 7, "S 3p": 1, "the rest": 71}}, "ground_state": {"method": "r²SCAN", "program": "our DFT code", "energy_above_hull_meV_per_atom": 11, "magnetic_order": "none"}, "notes_on_the_results": {"notes": ["Part of Si 3p lies far down, among the s bands, which pull its lower mark down to −14.1 eV, and can pull its centre too, which comes out at −7.05 eV, so neither is given as a value.", "At the conduction-band bottom the band is so light that few k-points lie near it, so the shares within 0.3 eV of it may be off by 10 points.", "The rest of the states lies in shells that aren't named, such as most elements' outer s, or in no orbital, as between the atoms. At the conduction-band bottom it is so large that the named shells are a poor description. Most metals' empty p shells aren't projected on, so their neighbours' counts and shares take in part of that weight."]}, "run_times": {"this_property": ["Our DFT code, r²SCAN single point with density of states (8 atoms, 6×6×6 k-mesh, 11×11×11 k-mesh for the density of states): 32 s on 16 vCPUs (AMD EPYC)."]}}